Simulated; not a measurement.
{"property": "XPS core-level shifts at a defect", "host": "monoclinic HfO₂", "formula": "HfO2", "space_group": "P2_1/c", "defect": "F on a site of O next to Sc on a site of Hf", "symbol": "F_O–Sc_Hf(0)", "charge": 0, "series": ["Core-level shifts of Sc in monoclinic HfO₂", "Core-level shifts of F in monoclinic HfO₂", "Core-level shifts of the host's atoms around a guest on a site of O next to Sc on a site of Hf in monoclinic HfO₂"], "method": "Every value is calculated by DFT, and not measured, in the plane-wave PAW program VASP 6.6.1. The cell has 144 sites, on a lattice from r²SCAN in our DFT code, with one mean-value k-point, a cutoff of 410 eV and the PAW files F, Hf_sv_GW, O and Sc_sv. The start is the lowest state of this charge in an earlier search of many sites, shapes and spins, in r²SCAN and HSE06. Its relaxation is in the meta-GGA r²SCAN, as a closed shell. That state's bonds, charges and core levels are used to choose at most three atoms, within 5.5 Å of the defect. On that structure, r²SCAN, the screened hybrid HSE06 and the GGA PBEsol give each one's binding energy as the difference of two total energies (ΔSCF), without and with a whole core hole. Its electron leaves the cell, the valence electrons relax, and the atoms and the other core electrons are held. The hole has no spin, and there is no spin–orbit coupling. Such an energy holds a constant of the PAW file, so only its shift is given, from a reference in the same supercell. Our own code aligns each cell with the perfect one by its far atoms' core levels, and takes out the potential of a charged defect's images, as Kumagai and Oba's point charges (Phys. Rev. B 89, 195205) in the crystal's calculated static permittivity. Bader charges are from critic2, with the smooth valence density summed in the whole density's basins, so they can differ from all-electron ones. The warm-ups start from neutral atoms' density, which in a charged cell draws a harmless warning from VASP's mixer (BRMIX).", "definitions": "A positive shift is to a higher binding energy. It's that between two peaks of one sample, with one Fermi level, in the limit of few defects. A defect that moves the Fermi level also moves all the peaks together, which isn't counted. A charged defect's own potential is counted, with no screening by free carriers or by a nearby defect of the other sign. The initial-state part is from the Kohn–Sham core level in the ground state, and the screening part is the rest, which is negative where the electrons screen the hole better than at the reference. The final state is the one that an SCF with a closed shell reached, and there are no satellites, widths or intensities. Few atoms lie beside a dilute defect, so a shift doesn't show that its peak could be seen. A small v is a vacancy.", "lab_check": "This method missed its lab check, whose mark was a mean miss of 25%. On 36 shifts of a host's atom with one or two known bonds changed, r²SCAN's mean miss was 0.63 eV, or 56% of the measured shifts' mean size (59% in HSE06 and 52% in PBEsol). Of the 34 that were measured at 0.3 eV or more, it gave 33 the right sign and 1 almost no shift, but it gave the smaller shift of Si–H in silicon the wrong sign. All are lines of O, C, Si, Ge or As, so no metal's line was checked, and none was measured at a lone defect in a bulk crystal. They are of the same bond at a surface, at an interface or in a film, where its strain, screening and charge differ. Our shift was too large in 13 of the 14 where our defect was charged (mostly O–H), and too small in 15 of the 22 where it was neutral. On 6 shifts between two forms of a guest, mostly in heavily doped or implanted samples, r²SCAN's mean miss was 2.55 eV (89%), with every sign right. Most of that miss is from two shifts in SiO₂ between forms of opposite charge, which it made about 2.5 times too large.", "known_error": "In our tests in r²SCAN, a cell about twice as large moved 35 shifts at 16 charged defects by a mean 0.02 eV (1.5% of their mean size) and at most 0.08, and 12 shifts at 6 neutral ones by a mean 0.04 eV (6%) and at most 0.15, at a deep defect in silicon. A cutoff of 600 eV with harder PAW files for the light elements moved 20 shifts by a mean 0.01 eV (0.7%). Like atoms' core levels in the perfect cells differ by up to 0.04 eV, and mostly by under 0.01, so a shift of under 0.1 eV means little. Searching 61 defects again, with three times the random moves, found a lower state at 7 of their 183 stable charges (4%).", "notes": ["In our tests on a few gas molecules, this PAW file for Hf, with its frozen core, made Hf 4f shifts from the HfO₂ molecule's line about 0.3 eV (19%) larger than all-electron ΔSCF's in PySCF."], "lines": [{"line": "Sc 2p", "atom": "Sc1", "which": "the defect's own Sc", "neighbours_in_r²SCAN": "6 O at 2.05 to 2.31 Å and 1 F at 2.19 Å", "Bader_charge_in_r²SCAN_e": 2.12, "against": "the line of Sc_Hf(-1) in the same crystal", "shift_eV": {"r²SCAN": 0.52, "HSE06": 0.54, "PBEsol": 0.5}, "agreement_between_methods": "The three methods agree on the sign. They span 0.04 eV, or 8% of their mean size.", "parts_in_r²SCAN_eV": {"initial_state": 0.51, "screening": 0.01}, "alignment_and_images_included_in_r²SCAN_eV": 0.19, "reference_sites_in_r²SCAN": [{"neighbours": "7 O at 2.06 to 2.32 Å", "Bader_charge_e": 2.11}]}, {"line": "F 1s", "atom": "F2", "which": "the defect's own F", "neighbours_in_r²SCAN": "2 Hf at 2.13 to 2.25 Å, 1 Sc at 2.19 Å and 4 O at 2.52 to 2.76 Å", "Bader_charge_in_r²SCAN_e": -0.79, "against": "the line of F_O(+1) in the same crystal", "shift_eV": {"r²SCAN": -0.53, "HSE06": -0.52, "PBEsol": -0.51}, "agreement_between_methods": "The three methods agree on the sign. They span 0.02 eV, or 4% of their mean size.", "parts_in_r²SCAN_eV": {"initial_state": -0.53, "screening": 0.0}, "alignment_and_images_included_in_r²SCAN_eV": -0.25, "reference_sites_in_r²SCAN": [{"neighbours": "3 Hf at 2.15 to 2.28 Å and 6 O at 2.48 to 2.77 Å", "Bader_charge_e": -0.79}]}, {"line": "Hf 4f", "atom": "Hf4", "which": "the Hf whose bonds the defect changes most, or one of several such, which is on or near a site of its own, 2.1 Å from the nearest part of the defect", "neighbours_in_r²SCAN": "6 O at 2.03 to 2.22 Å and 1 F at 2.13 Å", "Bader_charge_in_r²SCAN_e": 2.65, "against": "the line of Hf in the perfect crystal", "shift_eV": {"r²SCAN": 0.29, "HSE06": 0.3, "PBEsol": 0.27}, "agreement_between_methods": "The three methods agree on the sign. They span 0.03 eV, or 10% of their mean size.", "parts_in_r²SCAN_eV": {"initial_state": 0.26, "screening": 0.03}, "alignment_and_images_included_in_r²SCAN_eV": -0.06, "reference_sites_in_r²SCAN": [{"neighbours": "7 O at 2.04 to 2.25 Å", "Bader_charge_e": 2.65}]}], "structure_in_r²SCAN": {"shape": "One Sc lies on a 7-fold site of Hf, with 6 O at 2.05 to 2.31 Å and 1 F at 2.19 Å. One F lies on a 3-fold site of O, with 2 Hf at 2.13 to 2.25 Å, 1 Sc at 2.19 Å and 4 O at 2.52 to 2.76 Å. Those two atoms are 2.19 Å apart. The site of O that holds F is of kind 2 of 2, which has 3 Hf at 2.04 to 2.14 Å in the perfect crystal.", "largest_force_eV_per_Å": 0.03, "triplet_above_the_closed_shell_at_this_structure_and_k_point_eV": 4.71, "nearest_and_most_shifted_atoms": {"columns": "atom, x, y and z (Å from the defect's middle), Bader charge (e), and initial-state shift (eV; F 1s, Hf 4f, O 1s and Sc 2p) from its own site in the perfect crystal, or for one of the defect's own atoms from its reference", "rows": ["Sc1 -0.640 -0.804 0.379 +2.12 +0.51", "F2 0.640 0.804 -0.379 -0.79 -0.53", "O3 1.154 -1.771 0.589 -1.29 -0.22", "Hf4 2.416 1.949 -0.109 +2.65 +0.26", "O5 -1.266 -2.204 -1.110 -1.35 -0.21", "O6 -1.694 -2.273 1.532 -1.34 -0.05", "O7 0.181 -0.007 2.193 -1.29 -0.18", "O8 -2.193 0.422 1.319 -1.35 -0.25", "Hf9 -0.188 1.494 -2.354 +2.65 +0.20", "O10 -1.655 0.370 -1.327 -1.35 -0.08", "O11 1.560 2.537 -1.974 -1.30 +0.07", "O12 1.017 -0.027 -2.985 -1.30 +0.06", "O13 1.133 3.355 0.603 -1.30 +0.09", "O14 2.965 0.445 1.279 -1.35 +0.08", "O15 3.382 0.361 -1.322 -1.35 +0.06", "O16 -1.203 2.999 -1.097 -1.35 +0.04", "O17 3.899 3.027 -1.092 -1.34 +0.20", "O18 -0.804 2.937 -3.716 -1.35 +0.17"]}, "references": {"F_O(+1)": "One F lies on a 3-fold site of O, with 3 Hf at 2.15 to 2.28 Å and 6 O at 2.48 to 2.77 Å. The site of O that holds F is of kind 2 of 2, which has 3 Hf at 2.04 to 2.14 Å in the perfect crystal.", "Sc_Hf(-1)": "One Sc lies on a 7-fold site of Hf, with 7 O at 2.06 to 2.32 Å."}, "primitive_cell_Å": ["5.1136 0.0000 -0.0068", "0.0000 5.1816 0.0000", "-0.8647 0.0000 5.2237"], "supercell_matrix": [[-1, 2, -1], [1, 2, 1], [2, -1, -1]], "nearest_image_Å": 12.4}, "run_times": ["r²SCAN relaxation in VASP, with core levels and a triplet's single point, 2 runs (144 atoms): 692 to 976 s each on 16 vCPUs (Intel Xeon).", "r²SCAN relaxation of the perfect cell in VASP, with core levels and Bader charges (144 atoms): 341 s on 16 vCPUs (AMD EPYC).", "r²SCAN relaxation in VASP, with core levels, a triplet's single point and Bader charges (144 atoms): 707 s on 16 vCPUs (AMD EPYC).", "r²SCAN single point in VASP, and its Bader charges in critic2, 4 runs (144 atoms): 252 to 326 s each on 16 vCPUs (AMD EPYC, Intel Xeon).", "r²SCAN single points without a core hole and with each, in VASP, from a semilocal warm-up, 5 runs (144 atoms): 580 to 2,032 s each on 16 vCPUs (AMD EPYC).", "HSE06 single point without a core hole, in VASP, from a semilocal warm-up, 4 runs (144 atoms): 1,096 to 1,950 s each on 16 vCPUs (AMD EPYC, Intel Xeon).", "HSE06 single point with a core hole, in VASP, from a semilocal warm-up, 8 runs (144 atoms): 1,254 to 2,424 s each on 16 vCPUs (AMD EPYC, Intel Xeon).", "PBEsol single points without a core hole and with each, in VASP, from a semilocal warm-up, 5 runs (144 atoms): 345 to 1,389 s each on 16 vCPUs (AMD EPYC).", "PBEsol single point without a core hole, in VASP, from a semilocal warm-up (144 atoms): 222 s on 16 vCPUs (AMD EPYC)."]}